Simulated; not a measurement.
{"fragment": "Zn", "formula": "Zn", "face": "Ir(111)", "about": "Part of a network of reactions for the thermal atomic layer deposition of Ir on itself. The slab was cut from the crystal at rev-vdW-DF2's lattice (a = 3.859 Å), and is 11.1 Å thick, with its lowest 67% of atoms held. In rev-vdW-DF2's tests of this slab with Cl, CO and an adatom, a finer k-mesh than the energies' moved an energy of adsorption by up to 0.02 eV (1.0%), a wider cell (where the site was the same) by 0.05 eV (2.3%), and more held layers by 0.06 eV (2.9%), where the percentages are of those energies' mean size.", "method": "Plane-wave PAW DFT. rev-vdW-DF2 made the structures and vibrations, from starts that learned potentials proposed, and r²SCAN+rVV10, optB88-vdW and RPBE are single points on those structures. optB88-vdW is close kin to rev-vdW-DF2, so their agreement shows little, and RPBE has no dispersion, so it binds large fragments too weakly. A star marks what is adsorbed. Each fragment is alone in its cell on a clean face, where a film that grows is crowded and rough. Energies are electronic, with no zero-point energy unless they say so. The slab is Ir96, with its lowest 64 atoms held, in a cell of 1.03 nm² by 27.5 Å, with a dipole correction. Its k-mesh is 2×2 shifted for structures and 3×3 shifted for energies, which are extrapolated from a Gaussian smearing of 0.2 eV. Each energy had a search for lower electronic states. rev-vdW-DF2's also tested for a magnet, and the other methods have spin only where it found one. Free molecules and solids were relaxed in rev-vdW-DF2 too, in cells and meshes of their own, and each method has one cutoff for them and the slab. Atoms count as bonded within 1.22 times the sum of their covalent radii plus 0.1 Å, and hollows of different stacking aren't told apart. Wavenumbers are with the slab held still, so by the reduced mass the stretch of a bond to one of its atoms is too low, by up to about half where that atom is much the lighter.", "search": "The learned potential PET-MAD relaxed 32 starts, which were made by docking it at random sites. Another learned potential relaxed 48 more starts. DFT relaxed 3 of the proposed structures.", "known_errors": ["Against 9 binding energies of H, O and small molecules on Ru, Rh and Ir, derived from measurements, the mean absolute error was 0.33 eV (29% of the mean size) in rev-vdW-DF2, 0.49 (43%) in r²SCAN+rVV10, 0.33 (29%) in optB88-vdW and 0.29 (25%) in RPBE. In rev-vdW-DF2, all of them were too strong. RPBE's error is mostly that of NH₃ and two alkanes, which it binds too weakly or not at all. In rev-vdW-DF2, 7 differences between them of over 0.2 eV (0.61 on average) were 25% off, and 100% had the right sign. So rev-vdW-DF2 missed our pass mark (0.2 eV and 25%, with differences under 50% off and 85% right in sign). Trends between faces are barely tested. No measured case had a halogen, a precursor or a large ligand, or was on Mo or a compound.", "A random 75 early fragments were searched again, about three times as hard and from another seed. In rev-vdW-DF2 that found a state over 0.1 eV lower (3% of a mean formation energy) in 6 of them, by at most 0.8 eV. The larger ones among them had had about 50 to 65 starts on PET-MAD, where later ones have 112."], "adsorption_energy_eV": {"reaction": "Zn(g) → Zn*", "rev-vdW-DF2": -1.74, "r²SCAN+rVV10": -2.25, "optB88-vdW": -1.68, "RPBE": -1.26, "range": "0.99 eV, 57% of their mean size (0.57 eV without RPBE)", "signs": "agree"}, "formation_energy_eV": {"reaction": "Zn(solid) → Zn*", "rev-vdW-DF2": -0.64, "r²SCAN+rVV10": -0.58, "optB88-vdW": -0.62, "RPBE": -0.54, "range": "0.10 eV, 17% of their mean size (0.06 eV without RPBE)", "signs": "agree"}, "desorption": {"about": "Whole, by detailed balance with an ideal gas, assuming that every collision sticks with no barrier, on 15 sites a nm². It may react sooner. The adsorbate's atoms vibrate harmonically on a rigid slab, with imaginary modes and those under 50 cm⁻¹ raised to that, which understates the entropy of what is loosely bound.", "°C": [200, 300, 400], "rev-vdW-DF2_zero_point_change_on_adsorbing_eV": 0.02, "free_energy_of_adsorption_at_10_Pa_eV": {"rev-vdW-DF2": [-0.76, -0.56, -0.36], "r²SCAN+rVV10": [-1.28, -1.07, -0.87], "optB88-vdW": [-0.7, -0.5, -0.3], "RPBE": [-0.29, -0.09, 0.11]}, "log10_rate_constant_per_s": {"rev-vdW-DF2": [-4.1, -1.0, 1.2], "r²SCAN+rVV10": [-9.6, -5.5, -2.6], "optB88-vdW": [-3.4, -0.4, 1.7], "RPBE": [0.9, 3.2, 4.8], "range": [10.5, 8.7, 7.4], "range_without_RPBE": [6.2, 5.1, 4.3]}}, "in_rev-vdW-DF2": {"bonded": "Zn to 3 Ir", "bonds_to_the_slab_Å": {"Zn1–Ir(s)": [2.55, 2.56, 2.56]}, "bader_charge_e": 0.41, "work_function_eV": {"clean": 5.75, "with_it": 5.19}, "d_band_centre_of_the_bonded_atoms_when_clean_eV": -2.13, "largest_move_of_a_slab_atom_Å": 0.07, "wavenumbers_cm-1": "85 86 182", "poses_and_their_eV_above_it_on_the_structures_mesh": [["Zn to 3 Ir", 0.0], ["Zn to 3 Ir", 0.02]], "structure_Å": "Zn1 0.00 0.00 1.99; Ir(s) 1.42 -0.82 0.03; Ir(s) -0.01 1.64 0.03; Ir(s) -1.42 -0.81 0.03"}, "run_times": ["a search for a fragment's poses with the learned potential PET-MAD (97 atoms): 57 s on 16 vCPUs (Intel Xeon).", "relaxations with a learned potential, and not DFT (97 atoms): 3 s on one shared H100.", "rev-vdW-DF2 relaxation of a slab, 4 runs (96 to 97 atoms): 58 to 185 s each on 16 vCPUs (AMD EPYC).", "rev-vdW-DF2 single point on a slab, with a search for lower electronic states, 3 runs (96 to 97 atoms): 30 to 1,077 s each on 16 vCPUs (AMD EPYC, Intel Xeon).", "r²SCAN+rVV10 single point on a slab, with a search for lower electronic states, 2 runs (96 to 97 atoms): 206 to 332 s each on 16 vCPUs (AMD EPYC).", "optB88-vdW single point on a slab, with a search for lower electronic states, 2 runs (96 to 97 atoms): 52 to 53 s each on 16 vCPUs (AMD EPYC).", "RPBE single point on a slab, with a search for lower electronic states, 2 runs (96 to 97 atoms): 39 to 58 s each on 16 vCPUs (AMD EPYC).", "rev-vdW-DF2 force constants of an adsorbate by finite differences in the DFT code (97 atoms): 328 s on 16 vCPUs (Intel Xeon)."]}